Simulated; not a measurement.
{"formula": "GaNbF6", "space_group": "R-3", "property": "quasiparticle band gap", "method": {"name": "G₀W₀ from r²SCAN, without phonons or spin–orbit coupling, but for the values that name the coupling", "program": "dft", "known_error": "We have no test on such halides, and in our tests on 47 oxides of early transition metals G₀W₀ from r²SCAN was 0.3 eV wider than the measured band gaps on average, and 1.2 above the edges of absorption."}, "notes": ["For the gap with spin–orbit coupling, each band edge is moved as the coupling moves it in r²SCAN.", "Excitons absorb light below this gap: in our calculations on halides by 0.1 eV in a network with a narrow gap, as in PbI₂, and by 0.5 to 2.3 eV where the gap is wide or the complexes are separate, as in NaCl, LiF and Cs₂TiBr₆.", "The DFT code gives the quasiparticle levels, and our own scripts extrapolate them in plane waves and k-points and interpolate them onto a denser mesh of k-points.", "Coordinates of k are in the reciprocal axes of the conventional cell."], "values": {"band_gap_eV": 6.56, "gap_type": "direct, or nearly so", "valence_top_at": "zone-boundary point k = (0.5, 0, 0.5)", "conduction_bottom_at": "zone-boundary point k = (0.5, 0, 0.5)", "least_direct_gap_eV": 6.56, "numerical_error_eV": 0.12, "quasiparticle_weight_at_valence_top": 0.8, "quasiparticle_weight_at_conduction_bottom": 0.79, "gap_between_the_same_states_in_r²SCAN_eV": 3.52, "gap_between_the_same_states_with_bare_exchange_eV": 12.9, "band_gap_with_spin_orbit_eV": 6.53, "least_direct_gap_with_spin_orbit_eV": 6.53}, "structure": {"cell": {"a": 5.301, "c": 17.338}, "sites": [["Ga", "3a", 0, 0, 0], ["Nb", "3b", 0, 0, 0.5], ["F", "18f", -0.0034, 0.2902, 0.5643]], "relaxed_in": "r²SCAN", "starting_structure": "a calculated one, made by putting other elements into a structure from the Materials Project or the Crystallography Open Database and relaxing it with the learned potential PET-OMat"}, "ground_state": {"method": "r²SCAN", "program": "dft", "energy_above_hull_meV_per_atom": 74, "band_gap_eV": 3.49, "magnetic_order": "none"}, "notes_on_the_results": {"notes": ["Other k-points, in another valley or along a flat band, lie so near an edge in energy that whether the gap is direct is too close to tell. Taken at face value, the valence band is about as high at the zone-boundary point k = (0, 0, 1.5) as at the zone-boundary point k = (0.5, 0, 0.5), and the conduction band is 0.03 eV higher at a point near k = (0.5, −0.17, 0.17) than at the zone-boundary point k = (0.5, 0, 0.5).", "On 50 k-points, with the screening and the empty bands cut off at 100 eV, G₀W₀'s gap is an unconverged 6.75 eV. Extrapolating the mesh, from 16 and 50 points, changes that by +0.01 eV. Extrapolating the basis, by runs with harder PAW files and cutoffs of up to 260 eV on a coarser mesh, and by a remainder that is fitted to higher cutoffs in small cells, changes it by −0.20 eV. An edge lies between the mesh's points, where the correction is interpolated. The numerical error is about ±0.12 eV, mostly from carrying the basis's effect from the coarser mesh to the edge states."]}, "run_times": {"this_property": ["G₀W₀@r²SCAN quasiparticle energies with their ground state, 6 runs (8 atoms): from 8 s (4 k-points, 353 bands, 100 eV screening cutoff) to 53 s (4 k-points, 1,377 bands, 260 eV screening cutoff) on 4 vCPUs (Intel Xeon), summing to 2.2 min.", "r²SCAN single point with band energies (8 atoms, 81 k-points, bands at 8 k-points): 5 s on 4 vCPUs (Intel Xeon).", "r²SCAN+SOC single point with band energies (8 atoms, 81 k-points, with a search for the band edges over many further k-points): 7 s on 16 vCPUs (Intel Xeon).", "Together these used 11 vCPU-minutes."]}}